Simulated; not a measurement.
{"material": "5 layers of BN, stacked as Ab Bc Ca Ac Ca", "series": ["5 layers of BN: the stacking changes"], "method": "Plane-wave PAW DFT in VASP, with static nuclei and a dipole correction, for a free-standing stack. It's relaxed in r²SCAN+rVV10 at 550 eV and 15×15 k-points, and again in each of rev-vdW-DF2, optB86b-vdW and LDA, on that method's own lattice. The lattice is the lone layer's. HSE06-D3(BJ) gives single points on the r²SCAN+rVV10 structures, at 450 eV and 12×12 k-points. Levels are generalised Kohn–Sham ones, on the mesh and the lines of symmetry, or for HSE06 on its mesh and at the main method's edges and valleys. Spin–orbit coupling is left out unless it's named, and starts with spin were tried in r²SCAN+rVV10. Each layer's type of structure is assumed, and it may never have been made in that form. The stacking is chosen, and keeps its threefold symmetry. It needn't be the lowest. The FFT grids are set by hand, so that compared runs share them, and VASP warns wherever one is under its accurate size.", "definitions": "A stacking's letters are its planes' sites from the bottom, with capitals for the anions and a space between layers. Two layers are parallel if the sites run the same way from the first plane of each to its second. The binding energy is against the layers alone on the same lattice, per area of one interface, and a spacing is between the facing planes of atoms. The potential's step is the electrostatic potential in the vacuum above less that below, and so is positive where the dipole points up. An electron's vacuum level is that much higher below than above. The polarisation is the dipole per area, which is ε₀ times the step. The moved electrons are those that cross the middle of a gap as the layers are put together.", "known_errors": ["Against measurements, r²SCAN+rVV10's mean absolute error, as a share of their mean, is 16% for the steps of BN's and four dichalcogenides' parallel stacks of 2 to 6 layers (chiefly Wang et al., arXiv:2108.07659, and Cao et al., arXiv:2407.20303; 14 values, mostly too low; 18% in changes between like cases, with 13 of 16 the right way; mark met); 0.3% for hexagonal layers' lattice constants, against their bulk crystals' (11 values, mostly too high; 2.2% in changes between like cases, with 53 of 53 the right way; mark met); 1.6% for the distances between layers' middles, against their bulk crystals' (13 values, mostly too high; 3.4% in changes between like cases, with 67 of 67 the right way; mark met). The marks are our own, and were set beforehand.", "r²SCAN+rVV10's steps are 10% off measured ones in bilayers and 20% in thicker stacks, for BN and dichalcogenides. It puts MoS₂'s above those of WS₂, MoSe₂ and WSe₂, where the one study of all four puts it lowest.", "The LDA has no long-range dispersion. Its binding energies in an early sample of bilayers differ from r²SCAN+rVV10's by 34% (144 cases, mostly below, and 50% at worst).", "Band edges and gaps weren't checked against measurements. These methods' gaps, HSE06's included, are usually under a free layer's quasiparticle gap."], "layers": [{"layer": "BN", "structure": "a flat honeycomb", "r²SCAN+rVV10": {"own_lattice_constant_A": 2.498, "strain_percent": 0.0, "size_of_its_own_step_V": 0.0}}], "each_layer_against_the_one_below": ["parallel", "parallel", "antiparallel", "antiparallel"], "lattice_constant_A": {"r²SCAN+rVV10": 2.498, "rev-vdW-DF2": 2.509, "optB86b-vdW": 2.51, "LDA": 2.489}, "binding_energy_meV_per_A2": {"r²SCAN+rVV10": 21.43, "LDA": 10.15}, "spacings_from_the_bottom_A": {"r²SCAN+rVV10": [3.277, 3.265, 3.273, 3.285], "rev-vdW-DF2": [3.272, 3.262, 3.275, 3.284], "optB86b-vdW": [3.259, 3.251, 3.263, 3.27], "LDA": [3.228, 3.234, 3.253, 3.247]}, "potential's_step_mV": {"r²SCAN+rVV10": 244.1, "rev-vdW-DF2": 280.0, "optB86b-vdW": 289.5, "LDA": 297.7, "HSE06-D3(BJ)": 231.2}, "methods_agree_on_its_sign": "yes", "polarisation_pC_per_m": {"r²SCAN+rVV10": 2.161, "rev-vdW-DF2": 2.479, "optB86b-vdW": 2.563, "LDA": 2.636, "HSE06-D3(BJ)": 2.047}, "rise_of_the_mean_potential_at_the_atoms_from_each_layer_to_the_next_mV": {"r²SCAN+rVV10": [143.1, 125.2, 1.8, -26.1], "rev-vdW-DF2": [163.0, 141.1, 3.0, -28.4], "rev-vdW-DF2 with spin–orbit coupling": [163.0, 141.1, 3.0, -28.4], "optB86b-vdW": [163.1, 145.3, 3.7, -23.8], "LDA": [163.3, 145.6, 4.2, -16.8], "HSE06": [133.4, 117.6, 1.6, -21.3]}, "electrons_moved_up_across_each_gap_1e12_per_cm2": {"r²SCAN+rVV10": [-3.27, -3.23, 0.01, 0.17]}, "gap_eV": {"r²SCAN+rVV10": 4.605, "rev-vdW-DF2": 3.949, "rev-vdW-DF2 with spin–orbit coupling": 3.949, "optB86b-vdW": 3.957, "LDA": 3.807, "HSE06": 5.348}, "valence_and_conduction_edges_against_the_vacuum_above_eV": {"r²SCAN+rVV10": [-5.849, -1.245], "rev-vdW-DF2": [-5.758, -1.809], "rev-vdW-DF2 with spin–orbit coupling": [-5.758, -1.809], "optB86b-vdW": [-5.718, -1.761], "LDA": [-5.839, -2.031], "HSE06": [-6.392, -1.044]}, "their_places": {"r²SCAN+rVV10": ["K, with 100%, 0%, 0%, 0% and 0% on the layers from the bottom", "M, with 3%, 15%, 36%, 37% and 10% on the layers from the bottom"], "rev-vdW-DF2 with spin–orbit coupling": ["K, with 100%, 0%, 0%, 0% and 0% on the layers from the bottom", "M, with 2%, 12%, 34%, 40% and 11% on the layers from the bottom"], "HSE06": ["K, with 100%, 0%, 0%, 0% and 0% on the layers from the bottom", "M, with 3%, 15%, 34%, 38% and 11% on the layers from the bottom"]}, "r²SCAN+rVV10_structure": {"cell_A": [[2.1632, -1.2489, 0.0], [2.1632, 1.2489, 0.0], [0.0, 0.0, 27.0]], "fractional_positions": {"N": "0.0000 0.0000 0.2575; 0.3333 0.3333 0.3789; 0.6667 0.6667 0.4998; 0.0000 0.0000 0.6210; 0.6667 0.6667 0.7427", "B": "0.3333 0.3333 0.2576; 0.6667 0.6667 0.3789; 0.0000 0.0000 0.4998; 0.6667 0.6667 0.6210; 0.0000 0.0000 0.7427"}}, "run_times": ["r²SCAN+rVV10 relaxation in VASP, 3 runs (2 atoms): 38 to 86 s each on 8 vCPUs (AMD EPYC).", "r²SCAN+rVV10 relaxation in VASP (10 atoms): 553 s on 16 vCPUs (AMD EPYC).", "r²SCAN+rVV10 single point and bands in VASP (10 atoms): 236 s on 32 vCPUs (AMD EPYC).", "rev-vdW-DF2 relaxation in VASP, 3 runs (2 to 10 atoms): 40 to 602 s each on 8 vCPUs (AMD EPYC).", "rev-vdW-DF2 single point and bands in VASP (10 atoms): 129 s on 16 vCPUs (AMD EPYC).", "rev-vdW-DF2 single point and bands with spin–orbit coupling in VASP (10 atoms): 628 s on 32 vCPUs (AMD EPYC).", "optB86b-vdW relaxation in VASP, 3 runs (2 to 10 atoms): 53 to 429 s each on 8 vCPUs (AMD EPYC).", "optB86b-vdW single point and bands in VASP (10 atoms): 136 s on 16 vCPUs (AMD EPYC).", "LDA relaxation in VASP, 3 runs (2 to 10 atoms): 17 to 368 s each on 8 vCPUs (AMD EPYC).", "LDA single point and bands in VASP (10 atoms): 54 s on 16 vCPUs (Intel Xeon).", "r²SCAN+rVV10 single points with spin in VASP (10 atoms): 394 s on 16 vCPUs (AMD EPYC).", "r²SCAN+rVV10 single points of the layers, together and alone, in VASP (10 atoms): 464 s on 16 vCPUs (AMD EPYC).", "HSE06-D3(BJ) single point in VASP (10 atoms): 579 s on 32 vCPUs (AMD EPYC)."]}